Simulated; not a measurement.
{"formula": "Ba2SrO3", "space_group": "P-3m1", "property": "surface energy and band edges", "of": {"face": "(1 0 -1 2)", "termination": "Ba2SrO3, with Ba2SrO3 at 2.71 Å beneath it as cut"}, "method": {"name": "r²SCAN on a slab, with HSE06 for the band edges that are marked so", "program": "dft", "known_error": "In our tests on ten faces, ionisation energies were on average 0.4 eV off in HSE06 and 0.8 in r²SCAN, and up to 1.1 and 1.7 too low (MgO), and seven faces' affinities 0.3 and 0.4 eV off on average, and up to 0.9 and 1.2; the surface energy is untested."}, "notes": ["The band edges are the crystal's own, and leave out the face's states in the gap.", "The cut breaks 9.1 Ba–O (2.74 to 2.75 Å) and 4.5 Sr–O (2.64 Å) bonds per nm², for the two new faces together.", "The slab is bare and stoichiometric. A learned potential (PET-OMat) chose its cut and starting positions, from which r²SCAN relaxed it, with its middle held. A reconstruction may have been missed.", "The remaining notes are on the crystal's structure and ground state.", "The gap in r²SCAN is typically 20 to 30% too narrow, by our tests."], "structure": {"cell": {"a": 3.822, "c": 9.419}, "sites": [["Ba", "2d", "1/3", "2/3", 0.3265], ["Sr", "1a", 0, 0, 0], ["O", "1b", 0, 0, 0.5], ["O", "2d", "1/3", "2/3", 0.8467]], "relaxed_in": "r²SCAN", "starting_structure": "a calculated one from the Open Quantum Materials Database", "slab": {"atoms": 42, "thickness_A": 19.0, "surface_cell": {"a": 3.82, "b": 11.51, "gamma": 90.0}}}, "values": {"surface_energy_J_per_m2": 0.44, "ionisation_energy_eV": 3.59, "electron_affinity_eV": 0.82, "ionisation_energy_hse06_eV": 4.2, "electron_affinity_hse06_eV": 0.46, "filled_surface_states_above_valence_top_eV": 0.17, "tensile_surface_stress_averaged_over_directions_N_per_m": 1.6, "outer_atoms_move_out_from_slab_middle_A": {"O": -0.13, "Ba": 0.05, "Sr": -0.16}}, "ground_state": {"method": "r²SCAN", "program": "dft", "energy_above_hull_meV_per_atom": 21, "magnetic_order": "none"}, "run_times": {"this_property": ["The learned potential PET-OMat, first guess at the structure, which DFT may not use (6 atoms): 15 s on 4 vCPUs (AMD EPYC).", "The learned potential PET-OMat, screening and relaxations of candidate slabs, 3 runs (at most 128 atoms): from 43 s (1 face) to 3.5 min (14 faces) on 16 vCPUs (AMD EPYC), summing to 5.1 min.", "r²SCAN relaxation in a fixed cell, 8 runs (cell with vacuum): from 16 s (30 atoms, 10 k-points, 5 steps) to 78 s (84 atoms, 6 k-points, 6 steps) on 16 vCPUs (AMD EPYC), summing to 5.2 min.", "r²SCAN single point, 6 runs: from 8 s (6 atoms, 144 k-points) to 34 s (30 atoms, 8 k-points, cell with vacuum) on 4 vCPUs (AMD EPYC), summing to 1.9 min.", "r²SCAN single point, 10 runs (cell with vacuum): from 11 s (30 atoms, 18 k-points) to 61 s (84 atoms, 6 k-points) on 16 vCPUs (AMD EPYC), summing to 4.7 min.", "r²SCAN single point with band energies, 4 runs (cell with vacuum): from 36 s (42 atoms, 12 k-points, bands at 21 k-points) to 1.9 min (84 atoms, 6 k-points, bands at 17 k-points) on 16 vCPUs (AMD EPYC), summing to 4.7 min.", "r²SCAN single point with band energies (6 atoms, 72 k-points, bands at 1 k-point): 5 s on 4 vCPUs (AMD EPYC).", "HSE06 single point (6 atoms, 72 k-points): 5 s on 16 vCPUs (AMD EPYC).", "HSE06 single point, 4 runs (cell with vacuum): from 43 s (30 atoms, 8 k-points) to 1.7 min (60 atoms, 4 k-points) on 16 vCPUs (AMD EPYC), summing to 4.9 min.", "Together these used 6.7 vCPU-hours.", "These runs were for 4 cuts of its faces together."]}}